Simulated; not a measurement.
{"formula": "RbCuTiTe2Se", "space_group": "P2_1/m", "property": "magnetic ground state among collinear orders", "method": {"name": "r²SCAN+rVV10", "program": "dft", "known_error": "On metals with no moment on V to Ni or in an f shell in our tests, it told rightly whether a magnet has a net moment or is an antiferromagnet in 4 of 7, gave moments to 7 of 18 that have no magnetic order, and made weak magnets' moments several times too large. Its competing phases and elements may have used any of our builds. Put on one zero, their energies agreed within 0.13 meV per atom in nine of ten, but about one magnetic run in fifty ended in another state."}, "notes": ["The moments are spins alone, and a site's is that within a sphere whose radius is about 0.4 of its atom's shortest bond.", "The values with spin–orbit coupling rest on a further run, with no atom moved and the spins started along c. All the others leave it out.", "The polarisation is averaged over about 0.1 eV."], "caution": "Some of these results are doubtful; see the notes after them.", "structure": {"cell": {"a": 8.93, "b": 3.919, "c": 10.201, "beta": 114.64}, "sites": [["Rb", "2e", 0.2306, 0.25, 0.2323], ["Cu", "2e", 0.4239, 0.25, 0.9026], ["Ti", "2e", 0.8222, 0.25, 0.3522], ["Te", "2e", 0.3968, 0.25, 0.6407], ["Te", "2e", 0.7451, 0.25, 0.0606], ["Se", "2e", 0.9759, 0.25, 0.6294]], "relaxed_in": "r²SCAN+rVV10", "starting_structure": "a calculated one from the Open Quantum Materials Database"}, "values": {"magnetic_order": "ferromagnetic", "kind_of_order_is_decided_in_this_method": false, "net_moment_μB_per_formula_unit": 0.08, "magnetisation_T": 0.006, "site_moments_μB": {"Ti": 0.1}, "spin_polarisation_at_fermi_level_percent": 45, "with_spin_orbit": {"net_spin_moment_μB_per_formula_unit": 0.08}, "without_it_on_the_same_k_points": {"net_spin_moment_μB_per_formula_unit": 0.06}, "list_of_orders": [{"order": "parallel spins", "energy_meV_per_magnetic_atom": 0}, {"order": "no moments", "energy_meV_per_magnetic_atom": 1.8}]}, "ground_state": {"method": "r²SCAN+rVV10", "program": "dft", "energy_above_hull_meV_per_atom": 9}, "notes_on_the_results": {"notes": ["By their coarse meshes of k-points, the list's energies can be several meV off.", "The magnetic order is undecided, since no order with opposed spins was tried. The values are for parallel spins. DFT often gives a metal weak moments that the real one lacks, so this one's may not be real.", "This is the lowest state found from two collinear starts. The list's distances and energies, per Ti, are from rougher runs with fewer k-points, on the structure relaxed from parallel spins. With the full k-points, and relaxed only where that promised a gain, the best other state lies 0.8 meV per Ti higher."]}}